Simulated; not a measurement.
{"formula": "LaFe3(BO3)4", "space_group": "R32", "property": "piezoelectric response", "method": {"name": "r²SCAN+U (U = 2.5 eV on Fe), from the Berry phases and stresses of strained cells, the Born charges and the vibrations at Γ, at 0 K, with those charges from Berry phases, and with the electronic permittivity in HSE06, in its magnetic order", "program": "dft", "known_error": "In our tests of r²SCAN on three crystals like wurtzite, d₃₃ was 2 to 20% from the measured one, and a soft crystal's coefficients, or those whose electrons' and atoms' parts largely cancel, can be much further off; none of those tests was on a magnet."}, "notes": ["Perturbation theory here doesn't take r²SCAN with spin, so the electronic permittivity, on which k² and g rest in part, is HSE06's. In our tests HSE06's electronic permittivity was 5% below the measured one in MnO, and 7 to 25% below PBEsol+U's in four oxides.", "The coefficients are the independent ones of one domain, in Voigt's notation, with x along a and y in the plane of a and b. e is for a held strain, and d for a free crystal.", "The remaining notes are on the crystal's structure and ground state.", "In our tests on oxides, the gap in r²SCAN with a U missed measured ones by 0.5 eV on average, and was about as often too wide as too narrow.", "r²SCAN+U can choose the wrong magnetic order, or give one to a crystal that really has none."], "caution": "Some of these results are doubtful; see the notes after them.", "structure": {"cell": {"a": 9.643, "c": 7.686}, "sites": [["La", "3a", 0, 0, 0], ["Fe", "9d", 0.5507, 0, 0], ["B", "3b", 0, 0, 0.5], ["B", "9e", 0.4458, 0, 0.5], ["O", "9e", 0.5891, 0, 0.5], ["O", "9e", 0.8565, 0, 0.5], ["O", "18f", 0.026, 0.2163, 0.1879]], "relaxed_in": "r²SCAN+U (U = 2.5 eV on Fe)", "starting_structure": "a measured one from the Crystallography Open Database"}, "values": {"largest_longitudinal_e_C_per_m2": 1.15, "largest_longitudinal_d_pC_per_N": 13.6, "largest_shear_d_pC_per_N": 31.0, "size_of_hydrostatic_d_pC_per_N": 0.0, "largest_longitudinal_g_mV_m_per_N": 81.9, "largest_thickness_coupling_k2_percent": 3.2, "largest_shear_thickness_coupling_k2_percent": 15.8, "largest_clamped_film_e31f_C_per_m2": 1.97, "largest_harvesting_figure_GPa": 29.6, "e_C_per_m2": {"e11": 1.15, "e14": -0.36}, "d_pC_per_N": {"d11": 13.6, "d14": -21.4}, "elastic_constants_GPa": {"C11": 316, "C12": 190, "C13": 112, "C33": 197, "C44": 51.0, "C14": 26.7}}, "ground_state": {"method": "r²SCAN+U", "program": "dft", "energy_above_hull_meV_per_atom": 15, "magnetic_order": "antiferromagnetic"}, "notes_on_the_results": {"notes": ["The longitudinal e is largest in size along a, at +1.15 C/m². Of that, −0.29 comes from the electrons with the atoms held, and +1.44 from the atoms' shifts, to which the vibration at 83 cm⁻¹ (55% La, 26% O and 16% Fe, by kinetic energy) gives +0.97.", "A plate's most nearly longitudinal thickness vibration has a coupling k² of up to 3.2%, with the plate's normal along a. Along it, the stiffness against stretching is 316 GPa. A shear thickness vibration's k² is up to 15.8%, with the normal along (x, y, z) = (0.00, −0.98, 0.18). Its motion is along (x, y, z) = (1.00, 0.00, 0.00), with an e of 1.18 C/m² in size and a stiffness at zero field of 53.1 GPa.", "In a film that its substrate holds in the plane, the transverse coefficient e₃₁,f, which is the charge on its faces for a stretch in the plane, is up to 1.97 C/m² in size, with the film's normal along a. With that normal, e₃₁,f is −1.97 C/m² for a stretch along (x, y, z) = (0.00, 0.96, 0.28), against −0.27 for one across that. Of the −1.97, +0.45 comes from the electrons with the atoms held, and −2.42 from the atoms' shifts, to which the vibration at 83 cm⁻¹ (55% La, 26% O and 16% Fe, by kinetic energy) gives −1.67. The harvesting figure e₃₁,f²/ε is up to 29.6 GPa, with the normal along a.", "In size, the largest longitudinal d is 13.6 pC/N, along a. The largest voltage coefficient g of a plate with electrodes on its faces, which is d over the free crystal's permittivity, both along its normal, is 81.9 mV m/N, along a. The largest shear coefficient of any cut is 31.0 pC/N in size, with the field along (x, y, z) = (0.00, −0.95, 0.33), and the shear in a plane that contains the field. The crystal isn't polar, so an equal pressure on all sides gives no polarisation.", "The lowest vibration at Γ, at 23 cm⁻¹, is too near zero to tell whether the crystal would distort.", "For comparison, the crystal was relaxed again and calculated wholly in PBEsol, with a U of 3.5 eV on Fe. Its volume there is 0.5% smaller. That gives a largest longitudinal e of 1.35 C/m² and d of 23.6 pC/N. That relaxation, and any run in PBEsol with phonons or Berry phases, count in this record's times, but not in its values."]}, "run_times": {"this_property": ["r²SCAN+U finite-difference Γ-point phonons with their ground state (40 atoms, 50 k-points, spin-polarised): 45 min on 16 vCPUs (AMD EPYC).", "r²SCAN+U single point with Berry-phase polarisation, 30 runs (40 atoms, 4×4×4 k-mesh, spin-polarised): 99 s to 4.6 min each on 16 vCPUs (AMD EPYC), summing to 1.8 h.", "HSE06 single point (40 atoms, 3×3×3 k-mesh, spin-polarised): 92 s on 16 vCPUs (AMD EPYC).", "HSE06 DFPT permittivity and Born charges with their ground state (40 atoms, 3×3×3 k-mesh, spin-polarised): 33 min on 32 vCPUs (Intel Xeon).", "PBEsol+U single point (40 atoms, 3×3×3 k-mesh, spin-polarised): 14 s on 4 vCPUs (AMD EPYC).", "PBEsol+U single point (40 atoms, 108 k-points, spin-polarised): 19 s on 16 vCPUs (AMD EPYC).", "PBEsol+U relaxation (40 atoms, 3×3×3 k-mesh, spin-polarised, 6 steps): 24 s on 16 vCPUs (AMD EPYC).", "PBEsol+U single point with band energies, 3 runs (40 atoms, 108 k-points, spin-polarised): from 22 s (bands at 7 k-points) to 47 s (bands at 43 k-points) on 16 vCPUs (AMD EPYC), summing to 1.8 min.", "PBEsol+U DFPT Γ-point phonons, permittivity and Born charges with their ground state (40 atoms, 50 k-points, 72-point k-mesh for the field's response in a reduced basis, spin-polarised): 1.7 h on 16 vCPUs (AMD EPYC).", "PBEsol+U single point with Berry-phase polarisation, 5 runs (40 atoms, 4×4×4 k-mesh, spin-polarised): 99 s to 2.9 min each on 16 vCPUs (AMD EPYC), summing to 12 min.", "Together these used 91 vCPU-hours."]}}